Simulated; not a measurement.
{"formula": "AgCuInGaSe4", "space_group": "I-4", "property": "orbital make-up of the electronic states", "method": {"name": "r²SCAN+rVV10, with Löwdin's projections of the states", "program": "our DFT code", "known_error": "In our tests on 61 crystals, our DFT code and VASP agreed within 0.05 eV on a centre and 1 point on a share nine times in ten, but another choice of orbitals often changes a share by 10 to 60% of itself, and typically moves a centre by 0.1 eV, or by 0.3 for an early metal's d and 0.7 for a metal's p."}, "notes": ["Our DFT code projects the states on free atoms' orbitals, made orthogonal by Löwdin's method, and our own script averages over energy, so counts and shares are approximate.", "A shell's centre is the mean energy of the middle 80% of its filled states, over all its element's atoms, and its marks are the means around their 10% and 90% points. Its count includes its share of the bonds, so a formally empty shell has one too.", "Energies are from the valence-band top, and states are counted down to −12 eV, or −17 for In 5s, In 5p, Ga 4s, Ga 4p and Se 4p. A shell may have gaps between its marks, so its centre is a mean and needn't be a level. Weight in a distant band can pull a mark far out, and the centre too.", "The shares of the highest filled and the lowest empty state are means over any states that are degenerate with them. Those within 0.3 eV can differ, since a flatter band nearby can outweigh that state.", "These states are calculated without spin–orbit coupling, which would split In 5p and Se 4p.", "The remaining notes are on the crystal's structure and ground state.", "r²SCAN+rVV10 puts Cu's and Ag's filled d levels too high, so such a compound's gap is typically 0.6 to 1.1 eV too narrow, and can close."], "caution": "Some of these results are doubtful; see the notes after them.", "values": {"filled_shells": {"Ag 4d": {"electrons_per_atom": 9.8, "centre_eV": -3.63, "lower_mark_eV": -4.7, "upper_mark_eV": -1.9}, "Cu 3d": {"electrons_per_atom": 9.8, "centre_eV": -1.67, "lower_mark_eV": -3.4, "upper_mark_eV": -0.6}, "In 5s": {"electrons_per_atom": 1.0, "centre_eV": -6.57, "lower_mark_eV": -12.5, "upper_mark_eV": -3.1}, "In 5p": {"electrons_per_atom": 1.5, "centre_eV": null, "lower_mark_eV": null, "upper_mark_eV": -1.8}, "Ga 4s": {"electrons_per_atom": 1.0, "centre_eV": -7.88, "lower_mark_eV": -14.1, "upper_mark_eV": -4.1}, "Ga 4p": {"electrons_per_atom": 1.7, "centre_eV": null, "lower_mark_eV": null, "upper_mark_eV": -2.0}, "Se 4p": {"electrons_per_atom": 4.6, "centre_eV": -3.46, "lower_mark_eV": -6.0, "upper_mark_eV": -0.9}}, "shares_within_0.3_eV_of_the_valence_band_top_percent": {"Se 4p": 55, "Cu 3d": 33, "Ag 4d": 7, "In 5p": 1, "Ga 4p": 1, "the rest": 3}, "shares_within_0.3_eV_of_the_conduction_band_bottom_percent": {"Se 4p": 22, "In 5s": 18, "Ga 4s": 10, "Cu 3d": 3, "Ag 4d": 1, "the rest": 46}, "shares_of_the_highest_filled_state_percent": {"Se 4p": 60, "Cu 3d": 30, "Ag 4d": 8, "the rest": 2}, "shares_of_the_lowest_empty_state_percent": {"In 5s": 20, "Se 4p": 12, "Ga 4s": 12, "Cu 3d": 1, "the rest": 55}}, "structure": {"cell": {"a": 5.874, "c": 11.287}, "sites": [["Ag", "2a", 0, 0, 0], ["Cu", "2c", 0, 0.5, 0.25], ["In", "2d", 0, 0.5, 0.75], ["Ga", "2b", 0, 0, 0.5], ["Se", "8g", 0.2199, 0.2497, 0.374]], "relaxed_in": "r²SCAN+rVV10", "starting_structure": "a calculated one from the Materials Project"}, "ground_state": {"method": "r²SCAN+rVV10", "program": "our DFT code", "energy_above_hull_meV_per_atom": 4, "magnetic_order": "none"}, "notes_on_the_results": {"notes": ["Part of In 5p lies far down, among the s bands, which pull its lower mark down to −13.6 eV, and can pull its centre too, which comes out at −5.81 eV, so neither is given as a value.", "Part of Ga 4p lies far down, among the s bands, which pull its lower mark down to −13.6 eV, and can pull its centre too, which comes out at −6.36 eV, so neither is given as a value.", "At the conduction-band bottom the band is so light that few k-points lie near it, so the shares within 0.3 eV of it may be off by 10 points.", "The rest of the states lies in shells that aren't named, such as most elements' outer s, or in no orbital, as between the atoms. At the conduction-band bottom it is so large that the named shells are a poor description. Most metals' empty p shells aren't projected on, so their neighbours' counts and shares take in part of that weight."]}, "run_times": {"this_property": ["Our DFT code, r²SCAN+rVV10 single point with density of states (8 atoms, 6×6×6 k-mesh, 11×11×11 k-mesh for the density of states): 23 s on 16 vCPUs (AMD EPYC)."]}}